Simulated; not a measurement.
{"material": "amorphous Ge₄₀As₂₅S₃₅", "family": "infrared chalcogenide glasses", "design": {"base": "Ge", "second": "S", "second_percent": 35, "third": "As", "third_percent": 25, "fourth": null, "fourth_percent": 0}, "nominal_atomic_percent": {"As": 25.0, "Ge": 40.0, "S": 35.0}, "method": "A learned potential (a NEP) cooled 6 melts of about 100 atoms (starting temperature 1200 K) at 0.7 K/ps, under 0.3 GPa, and another, PET-MAD, annealed them. r²SCAN+rVV10 then relaxed each glass's atoms and volume at 0 K. The melts were cooled under a load, which was chosen to bring six trial glasses near their measured densities. So fast a quench leaves more disorder than a real glass has, and the composition may really crystallise or unmix. The cells were relaxed in r²SCAN+rVV10 at one k-point, without spin, first by VASP and then more tightly by our DFT code, which moved a cell's atoms by up to 0.10 Å. The density, the neighbours, the spectrum and HSE06's levels are our DFT code's, of the cells as it left them. The moduli, the formation energy and any dielectric constant are VASP's, of the cells as VASP had left them. A cell counts as relaxed if no force is over 0.15 eV/Å. A learned potential proposes how the ions follow a strain or a field, and directions in which it slides are pinned. That can leave one cell's modulus a fifth too high. The moduli are Voigt's averages, an upper bound. Neighbours are counted within 0.4 Å of the sum of their covalent radii but not across four-membered rings, and their means are over the atoms. The mean bond length averages each kind of bond's median. The formation energy is from the elements' crystals and molecules, whose runs had their own cutoff and k-meshes, with no correction. The electrons' responses are plain r²SCAN's. The spectrum is our DFT code's, of independent electrons on a 2×2×2 mesh, with the empty bands raised by HSE06's shift. Tauc's line is fitted where α is 100,000 to 400,000 per cm. The index is at 1550 nm, from that spectrum alone. The index leaves out the defects' absorption, below the Tauc gap or under 0.25 eV in r²SCAN. From that cut up to the foot of the range of Tauc's fit, or to 0.2 eV above the cut if that is higher, ε₂ is capped by a curve of Tauc's form, (1 − cut/E)², which is scaled to meet the spectrum there, so that ε₂ falls to zero with no step. That shape is a choice. The index's standard error holds the cut and the cap still. A nearly gapless cell's index can be a fifth from the others'. In plain r²SCAN the mean gap of the cells is 0.56 eV at Γ, but 0.41 eV on the spectrum's mesh, so a gap at Γ can overstate a cell's band gap.", "check_against_measurements": {"summary": "Against measurements on chalcogenide films and glasses, this method's mean error, and its root-mean-square error in a change, were: density 3% low and 4% (32 cases, and 1 with no value); Young's modulus 14% low and 20% (32 cases); index 7% high and 11% (18 cases); dielectric constant κ 4% high and 24% (8 cases, and 2 with no value); Tauc gap 22% low and 29% (27 cases). Over amorphous materials of all sorts, they were 1% high and 2% for 50 bond lengths, and 1% high and 13% for 53 coordination numbers. Between like materials the Tauc gap did no better than predicting no change. There were too few cases to judge dielectric constant κ. No formation energy or thermal conductivity was compared. The check didn't have the cap on the spectrum, or our DFT code's relaxation, spectra and levels, so the errors with those are untested.", "properties": {"density": {"bar": "met", "least_change_taken_as_resolved": "10%"}, "Young's modulus": {"bar": "missed, with an error in a change of 20%, against a bar of 13% and 44% for predicting no change", "least_change_taken_as_resolved": "22%"}, "refractive index": {"bar": "missed, with an error in a change of 11%, against a bar of 3.5% and 22% for predicting no change", "least_change_taken_as_resolved": "13%"}, "mean bond length": {"bar": "missed, with an error in a change of 2.7% among films, against a bar of 2% and 22% for predicting no change", "least_change_taken_as_resolved": "4%"}, "mean coordination number": {"bar": "missed, with an error in a change of 13% (15% among films), against a bar of 10% and 69% for predicting no change", "least_change_taken_as_resolved": "17%"}}, "failed": {"Tauc gap, between like materials": "an error in a change of 29%, against a bar of 9% and 24% for predicting no change"}}, "density_g_per_cm3": {"mean": 4.044, "standard_error": 0.022, "cells": 6}, "youngs_modulus_gpa": null, "refractive_index": {"mean": 3.379, "standard_error": 0.07, "cells": 6}, "static_dielectric_constant": {"mean": 16.915, "standard_error": 1.638, "cells": 3}, "tauc_gap_ev": {"mean": 0.837, "standard_error": 0.067, "cells": 6}, "mean_coordination": {"mean": 3.04, "standard_error": 0.004, "cells": 6}, "mean_bond_length_angstrom": {"mean": 2.382, "standard_error": 0.004, "cells": 6}, "formation_energy_ev_per_atom": {"mean": -0.081, "standard_error": 0.004, "cells": 6}, "reuss_lower_bound_on_youngs_modulus_gpa": null, "neighbours": {"As": {"As": {"number": 1.347, "median_distance_angstrom": 2.49}, "Ge": {"number": 1.673, "median_distance_angstrom": 2.481}, "S": {"number": 0.093, "median_distance_angstrom": 2.286}}, "Ge": {"As": {"number": 1.046, "median_distance_angstrom": 2.481}, "Ge": {"number": 0.875, "median_distance_angstrom": 2.516}, "S": {"number": 1.838, "median_distance_angstrom": 2.272}}, "S": {"As": {"number": 0.067, "median_distance_angstrom": 2.286}, "Ge": {"number": 2.1, "median_distance_angstrom": 2.272}}}, "spectrum": {"note": "Near and below the gap it includes the defect states that so fast a quench leaves. There one cell's transition can dominate, and so coarse a mesh can exaggerate it.", "photon_energy_ev": [0.3, 0.8, 1.3, 1.8, 2.3, 2.8, 3.3, 3.8], "epsilon_2": [0.0, 1.806, 2.703, 4.954, 6.703, 7.965, 9.42, 10.494]}, "each_cells_hse06_gap_between_levels_at_gamma_ev": [0.737, 0.478, 0.879, 1.328, 0.68, 0.941], "hse06_shift_of_the_spectrum_ev": 0.368, "each_cells_refractive_index": [3.703, 3.33, 3.281, 3.259, 3.337, 3.344], "notes_on_the_results": {"why_null": "Values of youngs_modulus_gpa and reuss_lower_bound_on_youngs_modulus_gpa that aren't known to be sound are left out.", "remarks": ["Cell 2 gave no response to a field. As VASP had left it, its ε∞ was very uneven or far too large, as a level in the gap can make it, and is left out.", "HSE06's highest filled and lowest empty levels at Γ may be a defect's.", "HSE06's shift is how much further apart it puts the six levels on each side of the gap, on average, than r²SCAN does.", "Tauc's line is fitted to the cells' mean r²SCAN spectrum of independent electrons, raised by HSE06's shift, where α is 100,000 to 400,000 cm⁻¹.", "The cells that have a spectrum have a mean density of 4.044 g/cm³.", "The index depends on the place and the shape of its cut. With a linear ramp from 0.2 eV below the cut to 0.2 eV above it, in place of the cap, it would be 3.484."]}, "run_times": ["melt and quench on a learned NEP in LAMMPS, and an anneal on PET-MAD-S 1.6, 6 runs (97 to 103 atoms): 1,334 to 1,493 s each on 4 vCPUs (Intel Xeon).", "r²SCAN+rVV10 relaxation in our DFT code, 6 runs (97 to 103 atoms): 37 to 75 s each on 8 vCPUs (AMD EPYC).", "r²SCAN optical spectrum and HSE06 levels in our DFT code, 6 runs (97 to 103 atoms): 81 to 367 s each on 16 vCPUs (AMD EPYC, Intel Xeon)."]}